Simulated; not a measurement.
{"property": "capture of carriers at a defect's level", "host": "β-Ga₂O₃", "formula": "Ga2O3", "space_group": "C2/m", "defect": "Ti on a site of Ga next to an interstitial H", "symbol": "Ti_Ga–H_i", "level": "(+2/+1)", "lies_on": "site 2 of Ga's 2 kinds (6 O at a mean 2.00 Å in the crystal)", "series": ["Capture at the levels of Ti_Ga–H_i in β-Ga₂O₃", "Capture at the (+2/+1) level of Ti_Ga in β-Ga₂O₃, alone and with a neighbouring defect", "Capture at the (+2/+1) level of H_i in β-Ga₂O₃, alone and with a neighbouring defect"], "method": "Every value is calculated by DFT, and not measured, in our plane-wave PAW DFT code. Each is under its method's name: the screened hybrid HSE06; DD-r²SCAN, which is r²SCAN with a share of 1/ε∞ = 0.265 of unscreened exact exchange; the middle-range hybrid HISS; or plain r²SCAN, whose gap is too narrow. The cell has 170 sites, on r²SCAN's lattice, with one mean-value k-point and smooth cutoffs centred on 510 eV (HSE06 and HISS) and 540 eV (DD-r²SCAN and r²SCAN). Each charge's start came from a search of many sites, shapes and spins in r²SCAN and HSE06, on an earlier build. HSE06 relaxed those starts. To find two states that a downhill path joins, one charge's structure is then given the other charge and relaxed. Each method relaxed both states at those spins, and followed each along the line through the minima, with closed shells kept unpolarised. Lower electronic states were searched for at both minima's structures, and not at the other points. The points take a looser SCF tolerance than the default, which moved a test's energy by under 0.2 meV. Where the carrier leaves its orbital on the defect, the difference of the two curves is extended as a straight line. Levels have Kumagai and Oba's correction (Phys. Rev. B 89, 195205), and count from that method's own band edges. The ions beyond the cell are added, as a second vibration that a point charge displaces, to the relaxation energies, Huang–Rhys factors, light, barriers and cross-sections. Cross-sections follow Alkauskas, Yan and Van de Walle (Phys. Rev. B 90, 075202), on each method's anharmonic curves. All take HSE06's electron–phonon coupling with the bands within 26 meV of the edge, uncorrected for the cell's charge, and a point charge's Sommerfeld factor at HSE06's harmonic mean mass. That analysis is by our own code. There is no spin–orbit coupling, dispersion term, vibrational entropy or narrowing of the gap by vibrations.", "lab_check": {"result": "This kind missed most of the marks that were set before it was compared with measurements. Only its levels passed. The figures are HSE06's, mostly for Si, Ge and GaN, and no gate oxide or silicon nitride was checked.", "levels": "Passed in HSE06 and DD-r²SCAN, and missed in the other two. 55 of 57 were found, and missed by 0.13 eV on average (10% of the gap), and by up to 0.67. DD-r²SCAN's missed by 0.13, HISS's by 0.18 and r²SCAN's by 0.28. Differences within a host missed by 0.14 eV, which is 90% of their mean size, though those over 0.2 eV had the right sign in 93% of pairs. The only three in oxides (Ga₂O₃ and ZnO) were all about 0.4 eV too shallow (34 to 71% of their depth). HSE06's gaps of GaN and AlN are 8% too narrow, and the other hybrids' 5 to 16% too wide. Oxides' gaps may be further off.", "relaxation_energies": "Missed. 20 were too large by 0.17 eV on average (53% of the measured mean), as an offset and not a factor, and the other hybrids' were larger still. In GaN about 0.07 eV of that comes from how the measured ones are defined. Changes within a host were good to 28%, and those over 0.1 eV had the right sign in 96% of pairs. Ten phonon energies were 37% too low, largely as they leave out the ions beyond the cell.", "light": "Missed. All 16 energies were too low, by 0.45 eV on average (17%; DD-r²SCAN's missed by 12% and HISS's by 11%) and by up to 1.3 in ZnO, though changes over 0.2 eV within a host all had the right sign. Ten widths in GaN were within 11% on average, but their order was unreliable.", "cross_sections": "Missed badly. 30 of 44 got a value. The 16 that release under three times their relaxation energy were off by a median factor of 10, and by up to 10⁵. The other 14 were off by a median factor of about 6,000, and by up to 10¹⁰ or more, nearly all too low, as were all 7 at attractive centres.", "barriers": "Missed. The cross-sections' own had a value for only 11, which missed by 0.02 eV on average, or as much as their size. Of the 16 classical barriers on the curves, 8 were under 0.1 eV, and the rest were 0.12 to 2.3 eV. So a high barrier or a small cross-section here doesn't show that the real capture is slow."}, "known_error": "A random sample, of 69 levels of 25 defects, was repeated in HSE06 in a cell about twice as large, at one k-point. In gaps over 2 eV the levels moved by 0.3% of the gap on average, the relaxation energies by 1.5% of their mean and the barriers by 5% of theirs. In narrower gaps those were 1.3%, 7% and 27%, the last mostly in a few cases. Cross-sections typically moved under twofold, but at worst by over 10⁵ (in Ge). By the later, fuller set of those repeats, about one in nine distances between the minima, and one in seven Huang–Rhys factors, moved by 10% or more. Searching 26 crossings in all coordinates changed their barriers by about 20% of their mean, and lowered 5 by over 0.1 eV. In a small cell, VASP's HSE06 repeated 172 sums of the two relaxation energies to 0.3% of their mean in the wider gaps, and to 0.5% in the narrower. In one more it ended in another electronic state, and was 55% higher. A barrier that rests on an extended curve is rough. Searching 61 defects again, with three times the random moves, found a lower state at 7 of their 183 stable charges (4%).", "definitions": "Q is the mass-weighted distance along the straight line from the higher charge's minimum (x = 0) to the lower's (x = 1). A charge's relaxation energy is its energy at the other's structure above its own minimum. Its phonon energy is from the cell's curvature along Q about that minimum, and its Huang–Rhys factor counts the phonons in its relaxation. A barrier on the curves is the least classical energy at which the two states meet, with the carrier at its band's edge. Tunnelling or a crossing off the line can make a real activation energy far lower, and a repulsive centre's field adds to it. Marcus's is (released − λ)²/4λ, for the mean relaxation energy λ, where the two are within twofold. A capture is inverted if it releases more than the final charge's relaxation energy. Light's energies are vertical ones, between the level and that band's edge. They're given where they lie in the gap and both charges keep the carrier on the defect, and don't show that it glows. A width is at half height, for a Gaussian. It takes one vibration along the line for all those in the cell, and so is narrower than they would give wherever soft and stiff ones both take part. A cross-section is for direct capture by many phonons alone, into one final structure, and is the coefficient over √(3kT/m), with the density-of-states mass. It leaves out capture through excited or hydrogen-like states, other vibrations, Auger capture and light, so a real one can be far larger. The carrier is taken to be in its band, though many oxides trap holes by themselves. A host's atom between the sites, with an empty site beside it, has sometimes just swung aside by about 1 Å, with its bonds whole. A small v is a vacancy.", "notes_with_values_in_HSE06_unless_they_name_another_method": ["In this host HSE06 traps a hole with no defect, about 0.24 eV from its band's edge. So a defect binds one only by as much as its level is deeper than that.", "Some of these results are doubtful; see the notes after them."], "band_gap_eV": {"HSE06": 4.21, "DD-r²SCAN": 5.54, "HISS": 5.39, "r²SCAN": 3.02}, "level_above_valence_band_eV": {"HSE06": 3.18, "DD-r²SCAN": 3.65, "HISS": 3.41, "r²SCAN": 2.64}, "distance_between_the_minima_u½Å": {"HSE06": 1.54, "DD-r²SCAN": 1.57, "HISS": 1.58, "r²SCAN": 1.48}, "longest_move_of_an_atom_Å": {"HSE06": 0.12, "DD-r²SCAN": 0.13, "HISS": 0.13, "r²SCAN": 0.12}, "part_of_each_relaxation_energy_from_ions_beyond_the_cell_eV": 0.3, "states": [{"charge": 2, "net_spin_μB": 0, "structure_in_HSE06": "One Ti lies on a 6-fold site of Ga, with 6 O at 1.88 to 2.07 Å. One H lies between the sites, with 1 O at 0.96 Å. Those two atoms are 2.80 Å apart.", "relaxation_energy_eV": {"HSE06": 1.06, "DD-r²SCAN": 1.13, "HISS": 1.16, "r²SCAN": 0.95}, "phonon_energy_meV": {"HSE06": 54, "DD-r²SCAN": 56, "HISS": 56, "r²SCAN": 52}, "Huang_Rhys_factor": {"HSE06": 18.0, "DD-r²SCAN": 19.0, "HISS": 19.0, "r²SCAN": 16.0}}, {"charge": 1, "net_spin_μB": 1, "structure_in_HSE06": "One Ti lies on a 6-fold site of Ga, with 6 O at 1.94 to 2.12 Å. One H lies between the sites, with 1 O at 0.97 Å. Those two atoms are 2.81 Å apart.", "relaxation_is_a_rough_one_from_an_extended_curve_in": "r²SCAN", "relaxation_energy_eV": {"HSE06": 1.07, "DD-r²SCAN": 1.16, "HISS": 1.2, "r²SCAN": 0.79}, "phonon_energy_meV": {"HSE06": 51, "DD-r²SCAN": 53, "HISS": 54, "r²SCAN": 47}, "Huang_Rhys_factor": {"HSE06": 19.0, "DD-r²SCAN": 20.0, "HISS": 21.0, "r²SCAN": 14.0}}], "electron_capture": {"reaction": "Ti_Ga–H_i(+2) + e⁻ → Ti_Ga–H_i(+1)", "centre": "attractive", "energy_released_eV": {"HSE06": 1.03, "DD-r²SCAN": 1.89, "HISS": 1.99, "r²SCAN": 0.38}, "barrier_rests_on_an_extended_curve_in": "r²SCAN", "barrier_on_the_curves_eV": {"HSE06": 0.0, "r²SCAN": 0.06}, "Marcus's_barrier_eV": {"HSE06": 0.0, "DD-r²SCAN": 0.12, "HISS": 0.14, "r²SCAN": 0.07}, "emitted_light_eV": {"DD-r²SCAN": 0.73, "HISS": 0.79}, "absorbed_light_that_frees_the_carrier_eV": {"HSE06": 2.09, "DD-r²SCAN": 3.01, "HISS": 3.15, "r²SCAN": 1.33}, "doubts_on_the_cross_section": "The coupling along the line is very weak, as it is where symmetry forbids it, so other vibrations, or a band just past the edge, may carry the capture. An attractive centre often captures much faster through its hydrogen-like states.", "direct_multiphonon_cross_section_at_300_K_cm²": {"HSE06": 2.9e-16, "DD-r²SCAN": 2.6e-17, "HISS": 2e-17, "r²SCAN": 4.5e-17}, "its_range_among_the_hybrids_in_decades": 1.2, "in_HSE06": {"coupling_eV_per_u½Å": 0.0027, "coupling_taken_at": "Ti_Ga–H_i(+1)", "Sommerfeld_factor_at_300_K": 15.0, "coefficient_at_300_K_cm³_per_s": 6.5e-09, "cross_section_cm²": {"150 K": 6.3e-16, "450 K": 1.7e-16}, "its_activation_energy_near_300_K_eV": -0.03}}, "hole_capture": {"reaction": "Ti_Ga–H_i(+1) + h⁺ → Ti_Ga–H_i(+2)", "centre": "repulsive", "energy_released_eV": {"HSE06": 3.18, "DD-r²SCAN": 3.65, "HISS": 3.41, "r²SCAN": 2.64}, "Marcus's_barrier_eV": {"HSE06": 1.04, "DD-r²SCAN": 1.38, "HISS": 1.05, "r²SCAN": 0.9}, "emitted_light_eV": {"HSE06": 2.12, "DD-r²SCAN": 2.53, "HISS": 2.24, "r²SCAN": 1.69}, "its_width_at_0_K_eV": {"HSE06": 0.58, "DD-r²SCAN": 0.6, "HISS": 0.61, "r²SCAN": 0.56}, "absorbed_light_that_frees_the_carrier_eV": {"DD-r²SCAN": 4.81, "HISS": 4.6}, "doubts_on_the_cross_section": "A point charge overstates the repulsion of so heavy or weakly screened a carrier.", "direct_multiphonon_cross_section_at_300_K_cm²": {"HSE06": "under 1e-24", "DD-r²SCAN": "under 1e-24", "HISS": "under 1e-24", "r²SCAN": "under 1e-24"}, "in_HSE06": {"coupling_eV_per_u½Å": 0.0056, "coupling_taken_at": "Ti_Ga–H_i(+2)", "Sommerfeld_factor_at_300_K": 1.4e-05}}, "agreement_between_methods": {"the_level_lies": {"in the gap's upper half": "HSE06, DD-r²SCAN, HISS and r²SCAN"}, "the_lower_barrier_on_the_curves_is": {"the electron's": "HSE06, DD-r²SCAN, HISS and r²SCAN"}, "the_electron's_capture_is": {"not inverted": "HSE06 and r²SCAN", "inverted": "DD-r²SCAN and HISS"}, "the_hole's_capture_is": {"inverted": "HSE06, DD-r²SCAN, HISS and r²SCAN"}, "range_of_λ_among_the_hybrids_as_percent_of_its_mean": 10}, "atoms_in_HSE06": {"orbital_that_takes_the_carrier": "By Löwdin's projections at x = 0.5 and one k-point, which can make like atoms differ, it has 86% on Ti1 (mostly d), and 0% on the half of the atoms that is furthest from the defect.", "bonds_and_near_distances_that_change_most_Å_from_+2_to_+1": ["O2–Ti1 1.880 → 2.018", "O3–Ti1 1.883 → 2.019", "Ga3–O2 2.084 → 1.966", "O3–Ga2 2.079 → 1.964", "O6–Ti1 2.065 → 2.119", "O8–Ga4 2.136 → 2.083"], "columns": "atom | place at x = 0, in Å from the defect's middle | move to x = 1, in Å | moments at x = 0 and 1, in μB | Bader charges likewise", "nearest_atoms": ["Ti1 | 0.92 -0.01 -1.06 | 0.01 0.00 -0.05 | 0.00 0.87 | 2.46 2.10", "H1 | -0.92 0.01 1.06 | 0.01 -0.01 -0.03 | 0.00 0.00 | 0.59 0.59", "O1 | -1.87 0.00 1.17 | 0.01 0.00 -0.01 | 0.00 0.00 | -1.28 -1.28", "O2 | 0.55 -1.44 0.10 | -0.04 -0.11 0.02 | 0.00 0.02 | -1.29 -1.35", "O3 | 0.54 1.43 0.10 | -0.04 0.12 0.01 | 0.00 0.02 | -1.29 -1.35", "O4 | 2.78 0.00 -0.76 | 0.05 0.00 0.02 | 0.00 0.00 | -1.29 -1.34", "O5 | -1.00 -0.01 -1.77 | -0.03 0.00 -0.04 | 0.00 0.00 | -1.34 -1.36", "O6 | 1.05 1.48 -2.49 | -0.01 0.10 -0.03 | 0.00 0.02 | -1.34 -1.36", "O7 | 1.05 -1.50 -2.48 | -0.02 -0.09 -0.03 | 0.00 0.02 | -1.34 -1.36", "Ga1 | -2.48 -0.01 -0.67 | 0.01 0.00 -0.01 | 0.00 0.00 | 1.98 1.98", "Ga2 | 0.87 3.07 -1.12 | -0.01 -0.03 0.03 | 0.00 0.01 | 2.05 2.05", "Ga3 | 0.88 -3.08 -1.13 | -0.01 0.03 0.04 | 0.00 0.01 | 2.05 2.05", "O8 | -1.00 3.00 -1.76 | -0.03 0.04 -0.02 | 0.00 0.00 | -1.34 -1.34", "Ga4 | -0.85 4.56 -3.20 | -0.01 -0.01 0.01 | 0.00 0.00 | 2.05 2.05"]}, "curves_in_HSE06": {"columns": "x | Q in u½Å | the cell's energy in eV above its own minimum, of Ti_Ga–H_i(+2) | of Ti_Ga–H_i(+1). Brackets mark a point that the curve leaves out, as one charge's electrons are changing their state there or before it, and a dash one that wasn't obtained.", "points": ["-1.63 | -2.51 | 2.624 | –", "-1.23 | -1.89 | 1.419 | –", "-0.83 | -1.27 | 0.616 | –", "-0.42 | -0.64 | 0.151 | (1.270)", "0.00 | 0.00 | 0.000 | 0.778", "0.25 | 0.39 | 0.050 | 0.435", "0.50 | 0.77 | 0.198 | 0.192", "0.75 | 1.16 | 0.437 | 0.047", "1.00 | 1.54 | 0.763 | 0.000", "1.43 | 2.20 | 1.514 | 0.136", "1.90 | 2.93 | 2.609 | 0.595", "2.39 | 3.68 | 4.016 | 1.397", "2.90 | 4.47 | 5.796 | 2.600"]}, "host_crystal": {"primitive_cell_Å": ["0.0000 3.0398 0.0000", "-1.3888 0.0000 5.6410", "6.1283 -1.5199 0.0022"], "supercell_matrix": [[-2, -2, -1], [-4, 1, 0], [1, -1, -2]], "nearest_image_Å": 12.6, "means_over_directions_in_r²SCAN": {"optical_permittivity": 3.78, "static_permittivity": 11.0, "mean_longitudinal_optical_phonon_meV": 80}, "masses_of_one_band_and_valley_in_HSE06": {"electron": {"density_of_states": 0.27, "harmonic_mean": 0.27}, "hole": {"density_of_states": 3.7, "harmonic_mean": 3.6}}}, "notes_on_the_results": {"notes_with_values_in_HSE06_unless_they_name_another_method": ["This Ti_Ga–H_i(+1) lies 0.05 eV above the lowest that was found at that charge. The level between the two charges' lowest states is at 3.13 eV from the valence band's edge.", "In the search for starts this pair at +2 lay above its separated parts at every Fermi level, so there it isn't bound, and would last only while they can't move.", "When the lowest Ti_Ga–H_i(+1) was given a hole, it relaxed to a state 0.25 eV above the lowest Ti_Ga–H_i(+2)."]}, "run_times": ["HSE06 relaxation and search for lower electronic states in our DFT code, 4 runs (171 atoms): 21 to 62 s each on one H100.", "HSE06 in our DFT code: both charges' relaxations, the points of both curves, and the searches for lower electronic states (171 atoms): 223 s on one H100.", "HSE06 relaxation of the perfect supercell, and band edges in the primitive cell, in our DFT code (170 atoms): 19 s on one H200.", "HSE06 electron–phonon couplings with the band edges in our DFT code (171 atoms): 208 s on one H100.", "DD-r²SCAN in our DFT code: both charges' relaxations, the points of both curves, and the searches for lower electronic states (171 atoms): 288 s on one H100.", "DD-r²SCAN relaxation of the perfect supercell, and band edges in the primitive cell, in our DFT code (170 atoms): 17 s on one H200.", "HISS in our DFT code: both charges' relaxations, the points of both curves, and the searches for lower electronic states (171 atoms): 298 s on one H100.", "HISS relaxation of the perfect supercell, and band edges in the primitive cell, in our DFT code (170 atoms): 51 s on one H200.", "r²SCAN in our DFT code: both charges' relaxations, the points of both curves, and the searches for lower electronic states (171 atoms): 1,009 s on 32 vCPUs (AMD EPYC 9755).", "r²SCAN relaxation of the perfect supercell, and band edges in the primitive cell, in our DFT code (170 atoms): 20 s on 32 vCPUs (AMD EPYC)."]}